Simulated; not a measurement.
{"formula": "LaZn3P3", "space_group": "P6_3/mmc", "property": "band gap under pressure", "method": {"name": "r²SCAN, from cells of slightly less and more volume with the shape and atoms relaxed, at 0 K", "program": "dft", "known_error": "In our tests of r²SCAN on nine mostly stiff crystals without moments, the gap's dE/d ln V was on average 1.0 eV from the measured one and its dE/dP 7 meV per GPa, though a soft crystal's error per GPa can be many times that."}, "caution": "Some of these results are doubtful; see the notes after them.", "values": {"gap_slope_with_pressure_meV_per_GPa": -32.6, "gap_slope_with_log_volume_eV": 2.52, "least_direct_gap_slope_with_log_volume_eV": -0.36, "hydrostatic_bulk_modulus_GPa": 77.5}, "structure": {"cell": {"a": 4.048, "c": 20.195}, "sites": [["La", "2a", 0, 0, 0], ["Zn", "2c", "1/3", "2/3", 0.25], ["Zn", "4f", "1/3", "2/3", 0.6314], ["P", "2d", "1/3", "2/3", 0.75], ["P", "4f", "1/3", "2/3", 0.09]], "relaxed_in": "r²SCAN", "starting_structure": "a calculated one from the Materials Project"}, "ground_state": {"method": "r²SCAN", "program": "dft", "energy_above_hull_meV_per_atom": 7, "band_gap_eV": 0.37, "magnetic_order": "none"}, "notes_on_the_results": {"notes": ["With 1% less and more volume (steps of 0.01 in ln V), and the shape and atoms relaxed, the pressure changes by +0.79 and −0.76 GPa, which is a bulk modulus of 77.5 GPa. Each 1% of volume changes a by 0.31% and c by 0.38%.", "The r²SCAN gap changes by −25 meV when squeezed and by +25 meV when stretched, so dE/d ln V is 2.52 eV and dE/dP is −32.6 meV per GPa.", "The least direct gap changes by +3 meV when squeezed and by −4 meV when stretched, so its dE/d ln V is −0.36 eV and its dE/dP is 4.6 meV per GPa.", "Its elastic constants didn't settle whether the structure is mechanically stable, and these results are for it with its symmetry kept.", "A slope of under 1 eV in the volume is within the method's error, so even its sign is unsure.", "The remaining notes are on the crystal's structure and ground state.", "The crystal lies 7 meV per atom above another structure of this formula, one built by analogy with a form of LaZn₃As₃, in space group Pnma.", "In r²SCAN, a gap as narrow as this crystal's is often half the real one, or less."]}, "run_times": {"this_property": ["r²SCAN relaxation in a fixed cell, 5 runs (14 atoms, 162 k-points): from 10 s (1 step) to 19 s (2 steps) on 16 vCPUs, summing to 67 s.", "r²SCAN single point with band energies, 3 runs (14 atoms, 128 k-points, bands at 27 k-points): 14 to 16 s each on 4 vCPUs (AMD EPYC), summing to 45 s.", "Together these used 21 vCPU-minutes."]}}